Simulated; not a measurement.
{"formula": "MgMn2S4", "space_group": "Imma", "property": "a calculation that gave no result", "of": {"calculation": "the electrons' response", "settings": {"functional": "hse06"}}, "method": {"name": "the electrons' response in HSE06, for the crystal as relaxed in r²SCAN", "program": "dft"}, "notes": ["The remaining notes are on the crystal's structure and ground state.", "r²SCAN can choose the wrong magnetic order, or give one to a crystal that really has none."], "caution": "The crystal's structure or ground state is in some doubt; see the notes after the results.", "structure": {"cell": {"a": 7.069, "b": 7.352, "c": 10.174}, "sites": [["Mg", "4a", 0, 0, 0], ["Mn", "4b", 0, 0, 0.5], ["Mn", "4c", 0.25, 0.25, 0.25], ["S", "8h", 0, 0.0316, 0.2507], ["S", "8i", 0.2489, 0.25, 0.4839]], "relaxed_in": "r²SCAN", "starting_structure": "a calculated one from the Materials Project"}, "ground_state": {"method": "r²SCAN", "program": "dft", "energy_above_hull_meV_per_atom": 42, "magnetic_order": "antiferromagnetic"}, "notes_on_the_results": {"notes": ["It was stopped before it finished.", "The remaining notes are on the crystal's structure and ground state.", "The crystal's relaxation began in space group C2/m with 14 atoms in the primitive cell, and ended within 0.03 Å of the higher symmetry of space group Imma.", "Learned potentials relaxed some other structures of this formula and put them higher, and DFT didn't calculate them, so one may still be lower.", "In its magnetic order, a distortion shifts atoms by up to 0.05 Å, which is averaged out in the structure that is given.", "Calculated moments can open a gap as narrow as this crystal's in one that is really a metal, as r²SCAN's do in TaSe₂, though a real gap may also be wider."]}, "run_times": {"this_calculation": ["HSE06 single point (28 atoms, 18 k-points, spin-polarised): 13 min on 16 vCPUs (Intel Xeon).", "HSE06 DFPT permittivity and Born charges with their ground state, unfinished (28 atoms, 18 k-points, spin-polarised): 10 h on 16 vCPUs (AMD EPYC).", "Together these used 165 vCPU-hours."]}}